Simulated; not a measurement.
{"formula": "SrMgSn2Se4", "space_group": "P2/m", "property": "effective masses", "method": {"name": "r²SCAN+rVV10 without spin–orbit coupling or phonons, as the bare bands' conductivity masses, averaged over each edge's carriers at 300 K", "program": "The DFT code and BoltzTraP2 26.3.1", "known_error": "In our tests against HSE06 with spin–orbit coupling, r²SCAN's mean masses were 8% off for the electrons of 12 semiconductors and 13% off for the holes of nine, which were mostly too light."}, "notes": ["A carrier's mass is the harmonic mean over directions.", "The distance to the next band is the least at one k-point, among the states within 0.1 eV of the edge.", "Spin–orbit coupling on its heavy atoms can change the masses markedly.", "Coordinates of k are in the reciprocal axes of the conventional cell."], "caution": "Some of these results are doubtful; see the notes after them.", "structure": {"cell": {"a": 7.307, "b": 4.207, "c": 7.332, "beta": 109.23}, "sites": [["Sr", "1a", 0, 0, 0], ["Mg", "1e", 0.5, 0.5, 0], ["Sn", "1f", 0, 0.5, 0.5], ["Sn", "1g", 0.5, 0, 0.5], ["Se", "2m", 0.2714, 0, 0.7658], ["Se", "2n", 0.2652, 0.5, 0.2439]], "relaxed_in": "r²SCAN+rVV10", "starting_structure": "a calculated one from the Alexandria database"}, "values": {"electron_mass_mₑ": 0.27, "electron_masses_by_direction_mₑ": {"at 6° from a": 0.2, "at 6° from the normal to the ab plane": 0.31, "along b": 0.33}, "electron_density_of_states_mass_mₑ": 0.35, "effective_density_of_conduction_states_at_300_K_per_cm3": 5.2e+18, "conduction_bottom_at": "zone-boundary point k = (0.5, 0.5, 0)", "distance_to_the_next_conduction_band_eV": 1.11, "hole_mass_mₑ": 0.29, "hole_masses_by_direction_mₑ": {"at 7° from c": 0.22, "at 7° from the normal to the bc plane": 0.34, "along b": 0.37}, "hole_density_of_states_mass_mₑ": 0.28, "effective_density_of_valence_states_at_300_K_per_cm3": 3.7e+18, "valence_top_at": "zone-boundary point k = (0, 0, 0.5)", "distance_to_the_next_valence_band_eV": 1.12}, "ground_state": {"method": "r²SCAN+rVV10", "program": "dft", "energy_above_hull_meV_per_atom": 119, "magnetic_order": "none"}, "notes_on_the_results": {"notes": ["HSE06 puts the conduction bottom at zone-boundary point k = (0, 0, 0.5), so the electrons' masses may differ from these.", "The remaining notes are on the crystal's structure and ground state.", "At its size, the gap in r²SCAN+rVV10 is typically 20 to 40% too narrow, by our tests, and can be under half the real one."]}, "run_times": {"this_property": ["r²SCAN+rVV10 single point with band energies, 5 runs (8 atoms, 120 k-points): from 7 s (bands at 78 k-points) to 12 s (bands at 266 k-points) on 16 vCPUs (AMD EPYC), summing to 51 s.", "r²SCAN+rVV10 single point with band energies (8 atoms, 120 k-points, bands at 31 k-points): 16 s on 4 vCPUs (AMD EPYC).", "BoltzTraP2, band interpolation and Boltzmann transport (8 atoms, 2 bands, 600 irreducible k-points): 33 s on 4 vCPUs (AMD EPYC).", "Together these used 17 vCPU-minutes."]}}